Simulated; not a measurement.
{"formula": "TlRuBr6", "space_group": "C2/m", "property": "band gap", "method": {"name": "HSE06, without phonons or spin–orbit coupling", "program": "dft", "known_error": "In our one test on a magnet of a 4d or 5d metal HSE06's gap was about 2 eV wider than the measured one, and in 44 magnetic insulators of 3d metals it missed by 0.7 eV on average."}, "notes": ["Whether the gap is direct is judged in the zone of the magnetic cell, which is twice as large as the crystal's primitive cell and folds its bands.", "Spin–orbit coupling, which is left out, may narrow this gap.", "In our tests on 202 insulators with thallium, it took 0.15 eV off the gap in the median, and up to 1.0.", "An atomic sphere holds only a third to three quarters of a 4d or 5d ion's spin.", "The remaining notes are on the crystal's structure and ground state.", "The magnetic orders were compared without spin–orbit coupling, which is strong on Ru, and can change which is lowest.", "r²SCAN+rVV10 can choose the wrong magnetic order, or give one to a crystal that really has none."], "caution": "The crystal's structure or ground state is in some doubt; see the notes after the results.", "structure": {"cell": {"a": 6.693, "b": 10.969, "c": 6.665, "beta": 109.34}, "sites": [["Tl", "2a", 0, 0, 0], ["Ru", "2d", 0, 0.5, 0.5], ["Br", "4i", 0.2665, 0, 0.722], ["Br", "8j", 0.2235, 0.3387, 0.7304]], "relaxed_in": "r²SCAN+rVV10", "starting_structure": "a calculated one from the Alexandria database"}, "values": {"band_gap_eV": 1.24, "gap_type": "indirect", "least_direct_gap_eV": 1.31, "band_gap_with_spin_orbit_eV": null, "sizes_of_the_largest_moments_within_atomic_spheres_μB": {"Ru": 0.79}}, "ground_state": {"method": "r²SCAN+rVV10", "program": "dft", "energy_above_hull_meV_per_atom": 38, "band_gap_eV": 0.36, "band_gap_with_spin_orbit_eV": 0.36, "magnetic_order": "antiferromagnetic"}, "notes_on_the_results": {"notes": ["HSE06 with spin–orbit coupling isn't set up here for magnets. The change that the coupling makes in r²SCAN+rVV10 would leave a gap of 1.24 eV, but what it does to this partly filled shell there needn't hold in HSE06.", "The remaining notes are on the crystal's structure and ground state.", "In its magnetic order, a distortion strains the crystal by up to 0.7% and shifts atoms by up to 0.06 Å, which is averaged out in the structure that is given."]}, "run_times": {"this_property": ["HSE06 single point with band energies (16 atoms, 24 k-points, bands at 11 k-points, spin-polarised): 73 s on 32 vCPUs (Intel Xeon)."]}}